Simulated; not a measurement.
{"formula": "ZnMnSnO4", "space_group": "P4_122", "property": "Bader charges", "method": {"name": "r²SCAN+U (U = 1.7 eV on Mn), with Bader's analysis of the density", "program": "our DFT code", "known_error": "In our tests on over 100 crystals, our DFT code's and VASP's mean charges of an element differed by 0.01 e in the median, and by about 0.3 e at most, in perchlorates, where our DFT code's match a calculation with all the electrons."}, "notes": ["A Bader charge is not an oxidation state: in a salt it's usually smaller, and in an alloy it also counts how the atoms share the space.", "Our own script averages the atoms' charges, and gives any maximum of the density on a bond between two like atoms of a non-metal or metalloid to those atoms.", "The values leave out spin–orbit coupling.", "The remaining notes are on the crystal's structure and ground state.", "In our tests on oxides of divalent Mn or Ni, the gap in r²SCAN with a U was mostly too narrow, by up to 1.8 eV.", "r²SCAN+U can choose the wrong magnetic order, or give one to a crystal that really has none."], "caution": "The crystal's structure or ground state is in some doubt; see the notes after the results.", "values": {"mean_charges_e": {"Zn": 1.38, "Mn": 1.56, "Sn": 2.35, "O": -1.32}, "mean_basin_volumes_Å3": {"Zn": 8.6, "Mn": 9.4, "Sn": 13.3, "O": 13.2}}, "structure": {"cell": {"a": 6.194, "c": 8.749}, "sites": [["Zn", "4a", 0, 0.2484, 0], ["Mn", "4b", 0.5, 0.248, 0], ["Sn", "4c", 0.2461, 0.2461, 0.375], ["O", "8d", 0.011, 0.2442, 0.7595], ["O", "8d", 0.2447, 0.4892, 0.9986]], "relaxed_in": "r²SCAN+U (U = 1.7 eV on Mn)", "starting_structure": "a calculated one from the Open Quantum Materials Database"}, "ground_state": {"method": "r²SCAN+U", "program": "our DFT code", "energy_above_hull_meV_per_atom": 98, "magnetic_order": "antiferromagnetic"}, "notes_on_the_results": {"notes": ["The remaining notes are on the crystal's structure and ground state.", "The crystal lies 98 meV per atom above another structure of this formula, one from OQMD in space group P4_122 too but with its atoms arranged differently.", "The ground state's band edges weren't searched for again with spin–orbit coupling, so its gap with that may be too wide."]}, "run_times": {"this_property": ["Our DFT code, r²SCAN+U single point with Bader charges (56 atoms, 128 k-points, spin-polarised): 3.1 min on 16 vCPUs (AMD EPYC)."]}}